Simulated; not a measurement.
{"formula": "MgRhCuZn", "space_group": "F-43m", "property": "relaxed structure and formation energy", "method": {"name": "r²SCAN", "program": "dft", "known_error": "On alloys and other crystals with few anions or none in our tests, it missed measured formation enthalpies by 0.05 eV per atom and volumes by 1.5% on average. Its competing phases and elements may have used any of our builds. Put on one zero, their energies agreed within 0.13 meV per atom in nine of ten, but about one magnetic run in fifty ended in another state."}, "notes": ["A learned potential took the relaxation's first steps, and DFT finished it. No distortion of lower symmetry was looked for, except any that an order of spins or orbitals brings, so the crystal may be unstable against one.", "The hull is built from a list of measured and predicted phases of these elements, in the same method. Most of those were relaxed by a learned potential and then loosely by DFT, which in a few left the potential's cell as it was.", "In our tests the cohesive energies of 22 transition metals missed by 0.4 eV per atom on average, and a compound carries its elements' errors in proportion.", "The states at the Fermi level are averaged over about 0.1 eV.", "The formation energy is relative to hcp Mg, fcc Rh, fcc Cu and hcp Zn.", "Our list of phases has no other structure of this formula, so none was compared."], "values": {"formation_energy_eV_per_atom": -0.311, "energy_above_hull_meV_per_atom": 42, "cohesive_energy_eV_per_atom": 3.44, "band_gap_eV": 0.0, "states_at_fermi_level_per_eV_per_atom": 0.38, "unenhanced_sommerfeld_coefficient_mJ_per_K2_per_mol_of_atoms": 0.9, "density_g_per_cm3": 7.76, "volume_Å3_per_atom": 13.7, "magnetic_order": "none", "dimensions_of_bonding": 3, "is_polar": false, "nearest_neighbours_Å": {"Mg–Cu": 2.61, "Mg–Rh": 2.61, "Rh–Zn": 2.61}, "neighbours": {"Mg": "4 Rh at 2.61 Å, 4 Cu at 2.61 Å and 6 Zn at 3.01 Å", "Rh": "4 Mg at 2.61 Å, 4 Zn at 2.61 Å and 6 Cu at 3.01 Å", "Cu": "4 Mg at 2.61 Å, 4 Zn at 2.61 Å and 6 Rh at 3.01 Å", "Zn": "4 Rh at 2.61 Å, 4 Cu at 2.61 Å and 6 Mg at 3.01 Å"}, "lowest_mixture_of_other_formulas": [{"formula": "RhCuZn2", "space_group": "P4/mmm", "share_of_atoms": 0.462, "formation_energy_eV_per_atom": -0.36, "structure_is_from": "OQMD"}, {"formula": "Mg3Rh2Cu", "space_group": "Cmmm", "share_of_atoms": 0.346, "formation_energy_eV_per_atom": -0.401, "structure_is_from": "Alexandria"}, {"formula": "MgCu2", "space_group": "Fd-3m", "share_of_atoms": 0.115, "formation_energy_eV_per_atom": -0.126, "structure_is_from": "the Materials Project"}, {"formula": "Mg2RhZn", "space_group": "Cmcm", "share_of_atoms": 0.077, "formation_energy_eV_per_atom": -0.423, "structure_is_from": "OQMD"}], "energy_above_that_mixture_meV_per_atom": 42}, "structure": {"cell": {"a": 6.029}, "sites": [["Mg", "4a", 0, 0, 0], ["Rh", "4c", 0.25, 0.25, 0.25], ["Cu", "4d", 0.75, 0.75, 0.75], ["Zn", "4b", 0.5, 0.5, 0.5]], "relaxed_in": "r²SCAN", "before_relaxation": {"source": "a calculated one from the Open Quantum Materials Database", "space_group": "F-43m", "cell": {"a": 6.085}, "sites": [["Mg", "4a", 0, 0, 0], ["Rh", "4c", 0.25, 0.25, 0.25], ["Cu", "4d", 0.75, 0.75, 0.75], ["Zn", "4b", 0.5, 0.5, 0.5]]}}, "notes_on_the_results": {"notes": ["No lower state came from starting with parallel or opposed spins."]}, "run_times": {"relaxation_and_ground_state": ["The learned potential PET-MAD, first guess at the structure, which DFT may not use (4 atoms): 11 s on 4 vCPUs (AMD EPYC).", "r²SCAN single point, 7 runs: from 5 s (4 atoms, 6×6×6 k-mesh, spin-polarised) to 14 s (8 atoms, 256 k-points, spin-polarised, light settings) on 4 vCPUs (AMD EPYC), summing to 57 s.", "r²SCAN relaxation, 2 runs (4 atoms): 7 s (9×9×9 k-mesh, 5 steps) and 16 s (16×16×16 k-mesh, 4 steps) on 4 vCPUs (AMD EPYC).", "r²SCAN single point with band energies (4 atoms, 9×9×9 k-mesh, bands at 145 k-points): 11 s on 4 vCPUs (AMD EPYC).", "Together these used 6.8 vCPU-minutes."]}}